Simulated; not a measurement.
{"formula": "La4SiN2", "space_group": "Cmcm", "property": "electric field gradients and quadrupole couplings", "method": {"name": "r²SCAN", "program": "dft", "known_error": "In our tests on 74 crystals, 83 quadrupole couplings of various elements lay typically 10% from the measured ones, and within 25% four times in five, though small ones can be far off."}, "notes": ["The gradients are for atoms at rest. Vzz is the tensor's principal value of largest size. A coupling is the size of eQVzz/h, for the isotope's tabulated quadrupole moment Q (Stone, IAEA, INDC(NDS)-0833, 2021). A site's number counts its element's sites in the structure's order.", "At La1, La2, La3 and Si, a coarser mesh of k-points may change the gradient by up to a quarter, or by 0.04 × 10²¹ V/m² where it is small."], "values": {"sites": {"La1": {"Vzz_1e21_V_per_m2": 7.89, "asymmetry": 0.65, "isotope": "139La", "quadrupole_coupling_size_MHz": 39.3, "highest_NQR_line_MHz": 8.05}, "La2": {"Vzz_1e21_V_per_m2": -19.7, "asymmetry": 0.0, "isotope": "139La", "quadrupole_coupling_size_MHz": 98.2, "highest_NQR_line_MHz": 21.1}, "La3": {"Vzz_1e21_V_per_m2": 19.8, "asymmetry": 0.15, "isotope": "139La", "quadrupole_coupling_size_MHz": 98.8, "highest_NQR_line_MHz": 21.1}, "Si": {"Vzz_1e21_V_per_m2": 1.52, "asymmetry": 0.72}, "N": {"Vzz_1e21_V_per_m2": -1.35, "asymmetry": 0.02, "Vzz_axis": "towards a neighbouring La", "isotope": "14N", "quadrupole_coupling_size_MHz": 0.669, "highest_NQR_line_MHz": 0.505}}}, "structure": {"cell": {"a": 4.035, "b": 12.554, "c": 12.75}, "sites": [["La", "4a", 0, 0, 0], ["La", "4c", 0, 0.4236, 0.25], ["La", "8f", 0, 0.2696, 0.6105], ["Si", "4c", 0, 0.0953, 0.25], ["N", "8f", 0, 0.3586, 0.0536]], "relaxed_in": "r²SCAN", "starting_structure": "a calculated one from the Alexandria database"}, "ground_state": {"method": "r²SCAN", "program": "dft", "energy_above_hull_meV_per_atom": 58, "magnetic_order": "none"}, "notes_on_the_results": {"notes": ["Among the atoms of N, Vzz lies along 2 different directions.", "By Löwdin's projections, N's p orbital along the axis of Vzz holds 1.37 electrons, and the two across it 1.36 each on average. These counts move charge from anions to cations, so they compare only between sites with like neighbours, and to about 0.03 electron. In our tests an imbalance of under 0.2 electron followed the gradient poorly."]}, "run_times": {"this_property": ["r²SCAN single point with electric field gradients, 2 runs (14 atoms): 13 s (288 k-points) and 15 s (640 k-points) on 16 vCPUs.", "r²SCAN single point (14 atoms, 288 k-points): 14 s on 16 vCPUs (AMD EPYC).", "Together these used 11 vCPU-minutes."]}}